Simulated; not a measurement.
{"formula": "ZnAl2Se4", "space_group": "Fd-3m", "property": "band gap under pressure", "method": {"name": "r²SCAN, from cells of slightly less and more volume with the shape and atoms relaxed, at 0 K", "program": "dft", "known_error": "In our tests of r²SCAN on nine mostly stiff crystals without moments, the gap's dE/d ln V was on average 1.0 eV from the measured one and its dE/dP 7 meV per GPa, though a soft crystal's error per GPa can be many times that."}, "notes": ["The remaining notes are on the crystal's structure and ground state.", "A real form can lie above another if it is made at high pressure or temperature. DFT can also misrank two forms, as r²SCAN puts rutile above anatase, and hcp Co above bcc.", "The gap in r²SCAN is typically 20 to 30% too narrow, by our tests."], "caution": "Some of these results are doubtful; see the notes after them.", "structure": {"origin_choice": 2, "cell": {"a": 10.592}, "sites": [["Zn", "8a", 0.125, 0.125, 0.125], ["Al", "16d", 0.5, 0.5, 0.5], ["Se", "32e", 0.259, 0.259, 0.259]], "relaxed_in": "r²SCAN", "starting_structure": "a calculated one from the Materials Project"}, "values": {"gap_slope_with_pressure_meV_per_GPa": null, "gap_slope_with_log_volume_eV": null, "least_direct_gap_slope_with_log_volume_eV": null, "hydrostatic_bulk_modulus_GPa": 75.8}, "measured": ["Measured on ZnAl2Se4 (defect chalcopyrite, I-4): bulk modulus 43.7 GPa (second-order Birch-Murnaghan fit, high-pressure X-ray diffraction)."], "ground_state": {"method": "r²SCAN", "program": "dft", "energy_above_hull_meV_per_atom": 42, "band_gap_eV": 2.13, "magnetic_order": "none"}, "notes_on_the_results": {"notes": ["With 2% less and more volume (steps of 0.02 in ln V), and the shape and atoms relaxed, the pressure changes by +1.58 and −1.45 GPa, which is a bulk modulus of 75.8 GPa.", "The r²SCAN gap changes by −2 meV when squeezed and by −100 meV when stretched. Those make no single slope. The squeezed side alone gives a dE/d ln V of 0.10 eV and the stretched side −4.98, and neither counts as a result.", "The least direct gap changes by −3 meV when squeezed and by −98 meV when stretched. Those make no single slope. The squeezed side alone gives a dE/d ln V of 0.17 eV and the stretched side −4.92, and neither counts as a result.", "The remaining notes are on the crystal's structure and ground state.", "The crystal lies 42 meV per atom above another structure of this formula, a measured one (COD 1537366) in space group I-4."]}, "run_times": {"this_property": ["r²SCAN relaxation in a fixed cell, 3 runs (14 atoms, 5×5×5 k-mesh): from 19 s (2 steps) to 24 s (3 steps) on 4 vCPUs (AMD EPYC), summing to 65 s.", "r²SCAN single point with band energies, 3 runs (14 atoms, 3×3×3 k-mesh, bands at 9 k-points): 10 s each on 4 vCPUs (AMD EPYC), summing to 30 s.", "Together these used 6.3 vCPU-minutes."]}}